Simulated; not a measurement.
{"formula": "YCrW2O8", "space_group": "P2/c", "property": "electric field gradients and quadrupole couplings", "method": {"name": "r²SCAN+U (U = 1 eV on Cr and 3 eV on W)", "program": "dft", "known_error": "In our tests on 74 crystals, none a known magnet or with a U, 83 quadrupole couplings lay typically 10% from the measured ones, but small ones can be far off, and in four salts with nearly degenerate d orbitals Fe's Mössbauer splittings were mostly 1.6 to 3 times too large."}, "notes": ["The gradients are for atoms at rest. Vzz is the tensor's principal value of largest size. A coupling is the size of eQVzz/h, for the isotope's tabulated quadrupole moment Q (Stone, IAEA, INDC(NDS)-0833, 2021). A site's number counts its element's sites in the structure's order.", "Spin–orbit coupling is left out, which can move the gradients at and beside W. In our tests it moved some heavy elements' by next to nothing, and Bi's in Bi₂Se₃ by over half.", "We haven't compared a gradient at W with measurement, so the known error doesn't cover it.", "The gradients are those of the magnetic state, whose order, uneven filling of the orbitals or slight distortion can give a site a gradient or an asymmetry that the structure's symmetry forbids. Where it makes a site's atoms differ, the largest is given. An NQR line leaves out the hyperfine field of that order, which would split it.", "The remaining notes are on the crystal's structure and ground state.", "The gap in r²SCAN+U may be too narrow, but a U on Mo or W can also open a gap in a crystal that is really a metal.", "The magnetic orders were compared without spin–orbit coupling, which is strong on W, and can change which is lowest.", "r²SCAN+U can choose the wrong magnetic order, or give one to a crystal that really has none."], "caution": "Some of these results are doubtful; see the notes after them.", "values": {"sites": {"Y": {"Vzz_1e21_V_per_m2": -9.75, "asymmetry": 0.67}, "Cr": {"Vzz_1e21_V_per_m2": -6.3, "asymmetry": 0.16, "isotope": "53Cr", "quadrupole_coupling_size_MHz": 22.8, "highest_NQR_line_MHz": 11.5}, "W": {"Vzz_1e21_V_per_m2": 8.22, "asymmetry": 0.96}, "O1": {"Vzz_1e21_V_per_m2": 4.07, "asymmetry": 1.0, "isotope": "17O", "quadrupole_coupling_size_MHz": 2.52, "highest_NQR_line_MHz": 0.667}, "O2": {"Vzz_1e21_V_per_m2": 3.19, "asymmetry": 0.93, "Vzz_axis": "at 26° to its shortest bond (to W)", "isotope": "17O", "quadrupole_coupling_size_MHz": 1.97, "highest_NQR_line_MHz": 0.528}, "O3": {"Vzz_1e21_V_per_m2": 5.08, "asymmetry": 0.87, "Vzz_axis": "at 24° to its shortest bond (to W)", "isotope": "17O", "quadrupole_coupling_size_MHz": 3.15, "highest_NQR_line_MHz": 0.849}, "O4": {"Vzz_1e21_V_per_m2": -4.37, "asymmetry": 0.92, "Vzz_axis": "at 85° to its shortest bond (to W)", "isotope": "17O", "quadrupole_coupling_size_MHz": 2.7, "highest_NQR_line_MHz": 0.725}}}, "structure": {"cell": {"a": 5.201, "b": 5.598, "c": 10.793, "beta": 116.23}, "sites": [["Y", "2e", 0, 0.1704, 0.25], ["Cr", "2f", 0.5, 0.8261, 0.25], ["W", "4g", 0.2441, 0.3333, 0.9965], ["O", "4g", 0.1765, 0.3992, 0.616], ["O", "4g", 0.2555, 0.1082, 0.1252], ["O", "4g", 0.2773, 0.1474, 0.8565], ["O", "4g", 0.3288, 0.3802, 0.4083]], "relaxed_in": "r²SCAN+U (U = 1 eV on Cr and 3 eV on W)", "starting_structure": "a calculated one from the Materials Project"}, "ground_state": {"method": "r²SCAN+U", "program": "dft", "energy_above_hull_meV_per_atom": 82, "magnetic_order": "ferromagnetic"}, "notes_on_the_results": {"notes": ["By Löwdin's projections, O1's p orbital along the axis of Vzz holds 1.61 electrons, and the two across it 1.70 each on average; O3's p orbital along the axis of Vzz holds 1.59 electrons, and the two across it 1.70 each on average; O4's p orbital along the axis of Vzz holds 1.75 electrons, and the two across it 1.63 each on average. These counts move charge from anions to cations, so they compare only between sites with like neighbours, and to about 0.03 electron. In our tests an imbalance of under 0.2 electron followed the gradient poorly.", "Where the asymmetry is near 1, Vzz's sign and axis say little.", "The remaining notes are on the crystal's structure and ground state.", "The electrons with a U may settle in several states, and this is the lowest that a search found in this cell.", "A U works against bonds between atoms of Mo or W, and favours moments in their place. In this crystal, atoms of Mo or W have moments, and their polyhedra share edges or faces. Not all such neighbours really bond. But if these do, their moments, their couplings and the gap may be false, and a form with shorter bonds may be more stable. An oxide may also seem much more stable than it is: of 36 with such moments, the U lowered the energy above the hull in 28, and by over 100 meV per atom in 11."]}, "run_times": {"this_property": ["r²SCAN+U single point with electric field gradients (24 atoms, 168 k-points, spin-polarised): 37 s on 16 vCPUs (AMD EPYC).", "r²SCAN+U single point (24 atoms, 168 k-points, spin-polarised): 48 s on 16 vCPUs (AMD EPYC).", "Together these used 23 vCPU-minutes."]}}